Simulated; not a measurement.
{"formula": "Sr2ScPd7P3", "space_group": "I-4m2", "property": "optical response and colour of a metal", "method": {"name": "r²SCAN", "program": "dft", "known_error": "In our tests on 21 metals, its reflectance near 633 nm missed the measured one by 4 percentage points in the median, but by 19 to 28 in copper, TiN and AuAl₂, and in an earlier test by 38 in VN."}, "notes": ["The spectrum is that of independent particles, without local fields or spin–orbit coupling. The free electrons' damping isn't calculated, but taken as 0.1 eV. The transitions between bands are smeared by 0.1 eV, and their lifetimes, which would smooth peaks and dips, are left out.", "A reflectance is a flat surface's at normal incidence, and the colour is that of its mirror reflection in daylight. They and ε are means over polarisations. The film is free-standing and has that mean ε, and the sunlight is AM1.5G. The sphere is far smaller than the wavelength, and a value for a range is a mean over photon energy.", "The lowest plasmon is taken as the first energy at which ε₁ rises through zero with an ε₂ under 2, or under 5 if that zero is sharp. The strongest peak of energy loss can lie far higher. Over 8 eV ε₁ often grazes zero, so the plasmon can be many eV wide, and another zero could have counted. Its energy hasn't been tested against measurement."], "structure": {"cell": {"a": 4.159, "c": 26.859}, "sites": [["Sr", "4e", 0, 0, 0.1648], ["Sc", "2a", 0, 0, 0], ["Pd", "2b", 0, 0, 0.5], ["Pd", "4e", 0, 0, 0.2916], ["Pd", "4f", 0, 0.5, 0.0701], ["Pd", "4f", 0, 0.5, 0.5712], ["P", "2c", 0, 0.5, 0.25], ["P", "4e", 0, 0, 0.3815]], "relaxed_in": "r²SCAN", "starting_structure": "a calculated one, made by putting other elements into a structure from the Materials Project or the Crystallography Open Database and relaxing it with the learned potential PET-OMat"}, "values": {"unscreened_plasma_energy_of_free_electrons_eV": 3.06, "least_unscreened_plasma_energy_over_polarisations_eV": 1.26, "polarisation_of_plasmon_and_onset": "across c", "lowest_plasmon_eV": 13.03, "interband_onset_eV": null, "reflectance_percent": {"450 nm": 42, "550 nm": 53, "633 nm": 54, "650 nm": 54}, "permittivity_at_633_nm": {"ε1": -2.0, "ε2": 18}, "interband_ε2": {"0.5 eV": 45, "0.75 eV": 48, "1 eV": 21, "1.25 eV": 23, "1.5 eV": 20, "2 eV": 17, "3 eV": 9.5, "5 eV": 5.4}, "plasmonic_quality_−ε1/ε2_at_633_nm": 0.11, "colour_CIELAB": {"L*": 77, "a*": 0, "b*": 11, "C*": 11}, "sunlight_absorbed_by_an_opaque_piece_percent": 46, "daylight_through_a_10_nm_film_percent": 32, "width_of_hyperbolic_range_eV": 0.18, "absorption_of_a_small_sphere_in_water_um2_per_um3": {"400 to 700 nm": 21, "700 to 1350 nm": 6.5}, "mean_interband_ε2_from_800_to_2500_nm": 31}, "ground_state": {"method": "r²SCAN", "program": "dft", "energy_above_hull_meV_per_atom": 15, "magnetic_order": "none"}, "notes_on_the_results": {"notes": ["The free electrons' plasma energy is 3.06 eV (3.6 across c and 1.3 along c). The plasmon is given for light polarised across c, where the crystal conducts best. That polarisation's ε₁ first rises through zero at 0.99 eV, but with an ε₂ of 17 that is too damped to count as a plasmon. The lowest zero that is sharp, or has little loss, is the plasmon at 13.03 eV.", "For light polarised across c, the ε₂ of the transitions between bands is already over 1 at 0.3 eV, the lowest energy that is looked at, so no onset is given. A clear window, in which it stays under 1 just above the plasmon, is looked for only where the plasmon lies under 5 eV.", "At 633 nm, by axis, ε is −3.7 + 20i across c and 1.3 + 15i along c. Depending on the polarisation, it reflects 57% across c and 48% along c, a contrast of 9 points.", "Between 0.5 and 5 eV, a small sphere of it in water absorbs with its most prominent peak at 2.52 eV, where its cross-section for each volume is 27 μm² per μm³ and ε is −1.4 + 7.7i for the polarisation that absorbs most. By 5 eV that cross-section has risen further, to 72. The sphere's plasmon needs ε₁ near −3.5 and a small ε₂.", "From 0.3 eV, the lowest energy that is looked at, to 0.48 eV the crystal is hyperbolic: ε₁ is negative for one polarisation and positive for another, and in both larger in size than ε₂. The loss matters least at 0.36 eV, where ε is −109 + 75i across c and 70 + 54i along c. Its upper end is set by the positive ε₁, and just beyond it ε is 71 + 74i along c."]}, "run_times": {"this_property": ["r²SCAN single point with independent-particle optics (13 atoms, 256 k-points, 128-point k-mesh for the optics, 207 bands, k·p interpolation between the k-points): 2.3 min on 4 vCPUs (AMD EPYC)."]}}